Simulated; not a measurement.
{"formula": "C14H11BrO2S", "space_group": "P2_1", "property": "relaxed structure and formation energy", "method": {"name": "r²SCAN+rVV10", "program": "dft", "known_error": "On molecular and organic crystals with hydrogen in our tests, none with a Hubbard U, it put 14 formation energies 0.1 eV per atom below their measured enthalpies, and made volumes 5% too small, on average. Its competing phases and elements may have used any of our builds. Put on one zero, their energies agreed within 0.13 meV per atom in nine of ten, but about one magnetic run in fifty ended in another state."}, "notes": ["The hull is built from a list of measured and predicted phases of these elements, in the same method. Most of those were relaxed by a learned potential and then loosely by DFT, which in a few left the potential's cell as it was.", "The formation energy leaves out zero-point energy, which matters with so much hydrogen.", "The cohesive energy is relative to free atoms, and not to free molecules.", "An organic compound can lie far above the hull and still keep, since its bonds change only over high barriers.", "The groups are judged by their atoms' distances, and leave out bonds to metals.", "A label such as C1 counts that element's sites, in the structure's order.", "The formation energy is relative to graphite, H₂ molecules, O₂ molecules, orthorhombic S₈ and solid Br₂.", "Our list of phases has no other structure of this formula, so none was compared.", "In a crystal of molecules, the gap in r²SCAN+rVV10 was typically 35 to 45% narrower than by G₀W₀ in our tests."], "structure": {"cell": {"a": 3.897, "b": 10.627, "c": 14.573, "beta": 91}, "sites": [["C", "2a", 0.0139, 0, 0.4287], ["C", "2a", 0.0858, 0.9129, 0.3594], ["C", "2a", 0.1185, 0.9756, 0.5181], ["C", "2a", 0.1639, 0.0416, 0.0036], ["C", "2a", 0.196, 0.5398, 0.7535], ["C", "2a", 0.2204, 0.0274, 0.9088], ["C", "2a", 0.264, 0.9366, 0.0515], ["C", "2a", 0.2735, 0.8041, 0.3807], ["C", "2a", 0.304, 0.8666, 0.5412], ["C", "2a", 0.3379, 0.8975, 0.7115], ["C", "2a", 0.3626, 0.9128, 0.8848], ["C", "2a", 0.3816, 0.7826, 0.4699], ["C", "2a", 0.4211, 0.8377, 0.6332], ["C", "2a", 0.4651, 0.8504, 0.7999], ["H", "2a", 0.0337, 0.6224, 0.7426], ["H", "2a", 0.0553, 0.0432, 0.571], ["H", "2a", 0.0573, 0.1251, 0.0344], ["H", "2a", 0.1277, 0.5852, 0.5868], ["H", "2a", 0.1634, 0.9766, 0.7112], ["H", "2a", 0.2446, 0.9197, 0.1243], ["H", "2a", 0.2588, 0.5312, 0.8262], ["H", "2a", 0.336, 0.7392, 0.326], ["H", "2a", 0.4321, 0.5479, 0.715], ["H", "2a", 0.4074, 0.2572, 0.3598], ["H", "2a", 0.4677, 0.1992, 0.5141], ["O", "2a", 0.0148, 0.4267, 0.729], ["O", "2a", 0.3539, 0.2549, 0.1936], ["S", "2a", 0.4286, 0.8237, 0.9827], ["Br", "2a", 0.1247, 0.1634, 0.8289]], "relaxed_in": "r²SCAN+rVV10", "before_relaxation": {"source": "a measured one from the Crystallography Open Database", "space_group": "P2_1", "cell": {"a": 4.002, "b": 10.705, "c": 14.645, "beta": 91.79}, "sites": [["C", "2a", 0.0147, 0, 0.427], ["C", "2a", 0.0896, 0.9138, 0.3587], ["C", "2a", 0.1203, 0.9753, 0.5157], ["C", "2a", 0.1656, 0.0373, 0.0001], ["C", "2a", 0.1933, 0.5386, 0.7558], ["C", "2a", 0.227, 0.0245, 0.9062], ["C", "2a", 0.2577, 0.9332, 0.0474], ["C", "2a", 0.2757, 0.8074, 0.3798], ["C", "2a", 0.3077, 0.869, 0.5394], ["C", "2a", 0.3409, 0.8982, 0.7094], ["C", "2a", 0.3658, 0.9125, 0.8833], ["C", "2a", 0.3846, 0.7862, 0.4691], ["C", "2a", 0.4284, 0.8413, 0.6326], ["C", "2a", 0.4737, 0.8531, 0.7985], ["H", "2a", 0.0541, 0.612, 0.7424], ["H", "2a", 0.0639, 0.0325, 0.5624], ["H", "2a", 0.0718, 0.1096, 0.0269], ["H", "2a", 0.1066, 0.574, 0.5875], ["H", "2a", 0.1933, 0.9677, 0.7066], ["H", "2a", 0.2317, 0.9236, 0.1112], ["H", "2a", 0.2517, 0.5363, 0.8213], ["H", "2a", 0.3278, 0.7495, 0.3332], ["H", "2a", 0.3979, 0.5432, 0.7209], ["H", "2a", 0.4134, 0.2755, 0.3608], ["H", "2a", 0.4856, 0.214, 0.5171], ["O", "2a", 0.0115, 0.4273, 0.7307], ["O", "2a", 0.3423, 0.2613, 0.1952], ["S", "2a", 0.4243, 0.8219, 0.9802], ["Br", "2a", 0.1344, 0.1604, 0.8272]]}}, "values": {"formation_energy_eV_per_atom": -0.078, "energy_above_hull_meV_per_atom": 246, "cohesive_energy_eV_per_atom": 5.04, "band_gap_eV": 2.21, "gap_is_direct": true, "least_direct_gap_eV": 2.21, "density_g_per_cm3": 1.78, "volume_Å3_per_atom": 10.4, "magnetic_order": "none", "covalent_groups_of_non_metals_per_formula_unit": {"C14H11BrO2S": 1}, "dimensions_of_bonding": 0, "is_polar": true, "nearest_neighbours_Å": {"C–H": 1.08, "C–O": 1.24, "C–C": 1.35, "C–S": 1.7, "C–Br": 1.89}, "neighbours": {"C1, C3, C4, C8, C10, C12 and C13": "1 H at 1.08 to 1.09 Å and 2 C at 1.35 to 1.46 Å (C–C–C 111 to 127°)", "C2 and C14": "1 O at 1.24 to 1.35 Å and 2 C at 1.40 to 1.47 Å", "C5": "3 H at 1.09 Å and 1 O at 1.44 Å", "C6": "2 C at 1.39 and 1.41 Å (114° apart) and 1 Br at 1.89 Å", "C7": "1 H at 1.08 Å, 1 C at 1.37 Å and 1 S at 1.70 Å (C–C–S 112°)", "C9": "3 C (1 at 1.40, 1 at 1.41 and 1 at 1.44 Å)", "C11": "2 C at 1.39 and 1.47 Å (137° apart) and 1 S at 1.73 Å", "H1, H2, H3, H4, H5, H6, H7, H8, H9, H10 and H11": "1 C at 1.08 to 1.09 Å", "O1": "2 C at 1.35 and 1.44 Å (118° apart)", "O2": "1 C at 1.24 Å", "S": "2 C at 1.70 and 1.73 Å (93° apart)", "Br": "1 C at 1.89 Å"}, "lowest_mixture_of_other_formulas": [{"formula": "C", "share_of_atoms": 0.431}, {"formula": "CH4", "space_group": "I-43m", "share_of_atoms": 0.259, "formation_energy_eV_per_atom": -0.258, "structure_is_from": "the Materials Project"}, {"formula": "(H3O)Br·2H2O", "space_group": "Cc", "share_of_atoms": 0.19, "formation_energy_eV_per_atom": -0.978, "structure_is_from": "the Materials Project"}, {"formula": "(H3O)Br", "space_group": "R3m", "share_of_atoms": 0.086, "formation_energy_eV_per_atom": -0.827, "structure_is_from": "the Materials Project"}, {"formula": "S", "share_of_atoms": 0.035}], "energy_above_that_mixture_meV_per_atom": 246}, "measured": ["Measured at 120 K: a = 4.002 Å, b = 10.705 Å, c = 14.645 Å and β = 91.79° (Harrison et al., Acta Crystallographica E, 2006; COD 2210075). The relaxed volume is 3.8% smaller. In the measured cell, the relaxed fractional coordinates put every atom but H within 0.09 Å of its measured place, and every H within 0.22 Å. A measured place of H is often rough, above all where it was found with X-rays, which hardly see H and put it too near the atom that it is bonded to."], "notes_on_the_results": {"notes": ["DFT reaches this structure both by itself and after a learned potential has taken the relaxation's first steps. No distortion of lower symmetry was looked for, except any that an order of spins or orbitals brings, so the crystal may be unstable against one.", "The strongest bonds, judged by their lengths, form separate C₁₄H₁₁O₂SBr groups, and the shortest contact between those is H–O at 2.28 Å. Between atoms other than H it is C–O at 2.97 Å.", "No moments survive from a start with parallel spins.", "The band gap is direct, at Γ. The conduction bands are as low at the zone-boundary point k = (0, 0, 0.5), to within 0.01 eV. Here k is in the reciprocal axes of the conventional cell."]}, "run_times": {"relaxation_and_ground_state": ["The learned potential PET-MAD, first guess at the structure, which DFT may not use (58 atoms): 37 s on 4 vCPUs (AMD EPYC).", "r²SCAN+rVV10 single point, 2 runs (58 atoms, spin-polarised): 23 s (16 k-points) and 24 s (20 k-points) on 16 vCPUs (Intel Xeon).", "r²SCAN+rVV10 relaxation, 4 runs (58 atoms): from 24 s (20 k-points, 2 steps) to 43 s (12 k-points, 12 steps) on 16 vCPUs (Intel Xeon), summing to 2.4 min.", "r²SCAN+rVV10 single point with band energies, 2 runs (58 atoms, 20 k-points): 35 s (bands at 26 k-points) and 46 s (bands at 63 k-points) on 16 vCPUs (Intel Xeon).", "Together these used 75 vCPU-minutes."]}}